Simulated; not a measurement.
{"formula": "Zr3Te", "space_group": "I-4", "property": "phonon spectrum", "method": {"name": "harmonic phonons by finite displacements in r²SCAN", "program": "The DFT code for the forces and phonopy 4.13 for the interpolation, with our own scripts for the force constants and sums", "known_error": "In our tests on crystals that r²SCAN makes metals without moments, the entropy at 298 K was typically 2% from the measured one and at worst 13% too low (13 crystals), the highest optical frequency at Γ, without any longitudinal shift, typically 4% and at worst 14% (14), and the zone's boundary wasn't tested."}, "notes": ["The force constants are from frozen waves at 4 distinct wavevectors, on a superlattice that is at least 11 Å across.", "The electrons are smeared by 0.15 eV, which weakens any anomaly that comes from the Fermi surface.", "The sums over the modes are given whether or not the crystal survives to each temperature, and leave out anharmonicity, thermal expansion and the electrons' part.", "The k-points can move a metal's low modes far: in our tests a denser mesh raised one by half in one metal, and made a large imaginary one real in another.", "An instability that the Fermi surface causes between the calculated wavevectors could be missed, as could a weak one to a uniform strain.", "The Debye temperature is that of a Debye spectrum with the same mean frequency, and can lie far from the usual one, which rests on the sound waves.", "The dispersion's lines are in the reciprocal axes of the conventional cell, and run from Γ up to the wave that doubles the primitive cell. A point with * is interpolated, which is least sure for the lowest branches, and can make a real mode imaginary.", "Wavevectors q are in the reciprocal axes of the conventional cell. After ≡ comes the shortest equivalent one.", "The values leave out spin–orbit coupling."], "values": {"has_imaginary_modes": false, "highest_frequency_cm-1": 224, "optical_frequencies_at_gamma_cm-1": [63, 67, 67, 71, 71, 90, 90, 98, 105, 105, 111, 114, 119, 128, 128, 135, 141, 141, 147, 149, 155, 157, 157, 158, 165, 166, 168, 168, 169, 174, 174, 178, 178, 183, 186, 186, 190, 202, 204, 207, 207, 215, 217, 217, 221], "frequencies_at_zone_boundary_cm-1": {"q = (1/2, 1/2, 0)": [35, 39, 47, 58, 68, 74, 79, 88, 88, 90, 99, 102, 103, 108, 113, 118, 127, 129, 135, 137, 137, 140, 147, 147, 153, 154, 158, 159, 162, 163, 168, 172, 173, 174, 175, 179, 182, 184, 188, 190, 202, 207, 208, 209, 212, 217, 219, 221], "q = (0, 0, 1) ≡ (1, 0, 0)": [53, 59, 59, 63, 67, 76, 76, 87, 93, 93, 109, 109, 110, 116, 117, 117, 117, 121, 121, 140, 140, 143, 145, 146, 147, 147, 152, 155, 155, 156, 169, 171, 171, 171, 180, 182, 182, 187, 189, 190, 207, 207, 208, 210, 212, 219, 219, 224], "q = (1/2, 0, 1/2)": [62, 68, 69, 77, 78, 85, 87, 94, 101, 104, 113, 116, 119, 124, 125, 127, 130, 133, 134, 139, 141, 145, 147, 151, 152, 154, 155, 156, 158, 161, 162, 166, 168, 170, 172, 174, 177, 181, 183, 186, 200, 202, 204, 206, 209, 210, 212, 216]}, "dispersion_cm-1": {"(ζ, 0, 0)": {"ζ = 0": [0, 0, 0, 63, 67, 67, 71, 71, 90, 90, 98, 105, 105, 111, 114, 119, 128, 128, 135, 141, 141, 147, 149, 155, 157, 157, 158, 165, 166, 168, 168, 169, 174, 174, 178, 178, 183, 186, 186, 190, 203, 204, 207, 207, 215, 217, 217, 221], "ζ = 1/2*": [32, 39, 57, 63, 67, 70, 72, 77, 87, 95, 97, 101, 106, 112, 114, 122, 123, 130, 133, 139, 139, 142, 146, 150, 153, 154, 155, 159, 162, 165, 168, 170, 171, 173, 175, 181, 183, 186, 188, 190, 205, 205, 208, 209, 213, 218, 218, 222], "ζ = 1": [53, 59, 59, 63, 67, 76, 76, 87, 93, 93, 109, 109, 110, 116, 117, 117, 117, 121, 121, 140, 140, 143, 145, 146, 147, 147, 152, 155, 155, 156, 169, 171, 171, 171, 180, 182, 182, 187, 189, 190, 207, 207, 208, 210, 212, 219, 219, 224]}, "(ζ, ζ, 0)": {"ζ = 0": [0, 0, 0, 63, 67, 67, 71, 71, 90, 90, 98, 105, 105, 111, 114, 119, 128, 128, 135, 141, 141, 147, 149, 155, 157, 157, 158, 165, 166, 168, 168, 169, 174, 174, 178, 178, 183, 186, 186, 190, 203, 204, 207, 207, 215, 217, 217, 221], "ζ = 1/4*": [21, 23, 50, 58, 65, 67, 73, 75, 88, 94, 95, 102, 106, 111, 114, 120, 128, 131, 134, 137, 139, 146, 147, 150, 155, 157, 159, 162, 163, 165, 168, 170, 172, 175, 177, 178, 183, 184, 187, 191, 203, 205, 208, 208, 214, 217, 218, 221], "ζ = 1/2": [35, 39, 47, 58, 68, 74, 79, 88, 88, 90, 99, 102, 103, 108, 113, 118, 127, 129, 135, 137, 137, 140, 147, 147, 153, 154, 158, 159, 162, 163, 168, 172, 173, 174, 175, 179, 182, 184, 188, 190, 202, 207, 208, 209, 212, 217, 219, 221]}, "(0, 0, ζ)": {"ζ = 0": [0, 0, 0, 63, 67, 67, 71, 71, 90, 90, 98, 105, 105, 111, 114, 119, 128, 128, 135, 141, 141, 147, 149, 155, 157, 157, 158, 165, 166, 168, 168, 169, 174, 174, 178, 178, 183, 186, 186, 190, 203, 204, 207, 207, 215, 217, 217, 221], "ζ = 1/2*": [65, 65, 65, 79, 84, 84, 84, 97, 102, 102, 113, 120, 121, 121, 124, 129, 132, 132, 137, 137, 138, 141, 147, 151, 154, 154, 156, 157, 157, 158, 163, 167, 171, 171, 172, 175, 177, 177, 182, 188, 203, 204, 204, 205, 210, 210, 210, 216], "ζ = 1": [53, 59, 59, 63, 67, 76, 76, 87, 93, 93, 109, 109, 110, 116, 117, 117, 117, 121, 121, 140, 140, 143, 145, 146, 147, 147, 152, 155, 155, 156, 169, 171, 171, 171, 180, 182, 182, 187, 189, 190, 207, 207, 208, 210, 212, 219, 219, 224]}}, "density_of_states": {"bin_width_cm-1": 20, "percent_of_modes": [0, 1, 3, 8, 9, 10, 12, 16, 17, 9, 15, 1]}, "mean_frequency_cm-1": 144, "mean_frequency_by_element_cm-1": {"Zr": 146, "Te": 138}, "debye_temperature_of_the_mean_frequency_K": 277, "widest_gap_cm-1": 6, "branch_groups": [{"branches": 40, "range_cm-1": [0, 191], "kinetic_energy_percent": {"Zr": 78, "Te": 22}}, {"branches": 8, "range_cm-1": [197, 224], "kinetic_energy_percent": {"Zr": 59, "Te": 41}}], "zero_point_energy_meV_per_atom": 26.8, "vibrational_free_energy_meV_per_atom": {"50 K": 26, "100 K": 22, "200 K": 1, "298 K": -31, "600 K": -174, "1000 K": -423}, "vibrational_entropy_J_per_K_mol_atoms": {"50 K": 3.7, "100 K": 12.7, "200 K": 26.9, "298 K": 36.2, "600 K": 53.2, "1000 K": 65.9}, "isochoric_heat_capacity_J_per_K_mol_atoms": {"50 K": 8.1, "100 K": 17.5, "200 K": 22.7, "298 K": 23.9, "600 K": 24.7, "1000 K": 24.8}, "isochoric_specific_heat_at_298_K_J_per_g_K": 0.238, "mean_on_site_force_constant_N_per_m": {"Zr": 125, "Te": 168}, "rms_displacement_along_one_axis_at_298_K_Å": {"Zr": 0.079, "Te": 0.079}, "rms_displacement_along_one_axis_at_0_K_Å": {"Zr": 0.038, "Te": 0.035}, "rms_displacement_by_axis_at_298_K_Å": {"Zr": {"c": 0.079, "perpendicular to c": 0.08}, "Te": {"c": 0.074, "perpendicular to c": 0.081}}}, "structure": {"cell": {"a": 11.391, "c": 5.665}, "sites": [["Zr", "8g", 0.0196, 0.1414, 0.2278], ["Zr", "8g", 0.0823, 0.6031, 0.0386], ["Zr", "8g", 0.1856, 0.7172, 0.487], ["Te", "8g", 0.0329, 0.2113, 0.7265]], "relaxed_in": "r²SCAN", "starting_structure": "a calculated one from the Materials Project"}, "ground_state": {"method": "r²SCAN", "program": "dft", "energy_above_hull_meV_per_atom": 0, "magnetic_order": "none"}, "notes_on_the_results": {"notes": ["The zone's boundary is listed only where a wave doubles the cell. The softest mode there has 66% of its kinetic energy on Zr and 34% on Te, and moves the atoms mostly along c."]}, "run_times": {"this_property": ["r²SCAN single point, 112 runs: from 28 s (16 atoms, 128 k-points) to 76 s (32 atoms, 64 k-points) on 16 vCPUs (AMD EPYC), summing to 1.7 h.", "phonopy, phonon spectrum and thermal properties from given force constants (16 atoms): 2 s on 4 vCPUs (AMD EPYC).", "phonopy, phonon density of states from given force constants (16 atoms): 2 s on 4 vCPUs (AMD EPYC).", "phonopy, phonon dispersion from given force constants (16 atoms): 2 s on 4 vCPUs (AMD EPYC).", "Together these used 27 vCPU-hours."]}}